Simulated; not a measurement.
{"formula": "Zr2PdPtGa2", "space_group": "P-6m2", "property": "electric field gradients and quadrupole couplings", "method": {"name": "r²SCAN", "program": "our DFT code", "known_error": "These runs use our DFT code's usual PAW data, as the ground state did."}, "notes": ["The gradients are for atoms at rest. Vzz is the tensor's principal value of largest size. A coupling is the size of eQVzz/h, for the isotope's tabulated quadrupole moment Q (Stone, IAEA, INDC(NDS)-0833, 2021). A site's number counts its element's sites in the structure's order.", "Spin–orbit coupling is left out, which can move the gradients at and beside Pt. In our tests it moved some heavy elements' by next to nothing, and Bi's in Bi₂Se₃ by over half.", "We haven't compared a gradient at Pt with measurement, so the known error doesn't cover it.", "The gradients are those of the magnetic state, whose order, uneven filling of the orbitals or slight distortion can give a site a gradient or an asymmetry that the structure's symmetry forbids. Where it makes a site's atoms differ, the largest is given. An NQR line leaves out the hyperfine field of that order, which would split it."], "caution": "Some of these results are doubtful; see the notes after them.", "structure": {"cell": {"a": 4.466, "c": 5.957}, "sites": [["Zr", "2g", 0, 0, 0.2526], ["Pd", "1c", "1/3", "2/3", 0], ["Pt", "1f", "2/3", "1/3", 0.5], ["Ga", "1d", "1/3", "2/3", 0.5], ["Ga", "1e", "2/3", "1/3", 0]], "relaxed_in": "r²SCAN", "starting_structure": "a calculated one from the Open Quantum Materials Database"}, "values": {"sites": {"Zr": {"Vzz_1e21_V_per_m2": -3.49, "asymmetry": 0.02, "isotope": "91Zr", "quadrupole_coupling_size_MHz": 14.9, "highest_NQR_line_MHz": 4.46}, "Pd": {"Vzz_1e21_V_per_m2": 10.4, "asymmetry": 0.01, "isotope": "105Pd", "quadrupole_coupling_size_MHz": 166, "highest_NQR_line_MHz": 49.7}, "Pt": {"Vzz_1e21_V_per_m2": 28.3, "asymmetry": 0.0, "Vzz_axis": "along c"}, "Ga1": {"Vzz_1e21_V_per_m2": 11.9, "asymmetry": 0.0, "isotope": "69Ga", "quadrupole_coupling_size_MHz": 49.1, "highest_NQR_line_MHz": 24.5}, "Ga2": {"Vzz_1e21_V_per_m2": 11.5, "asymmetry": 0.0, "isotope": "69Ga", "quadrupole_coupling_size_MHz": 47.6, "highest_NQR_line_MHz": 23.8}}}, "ground_state": {"method": "r²SCAN", "program": "our DFT code", "energy_above_hull_meV_per_atom": 65, "magnetic_order": "antiferromagnetic"}, "notes_on_the_results": {"notes": ["By Löwdin's projections in our DFT code, Pt's d orbitals hold 8.90 electrons, and dxy + dx²−y² − (dxz + dyz)/2 − dz² is −0.07, with z along the axis of Vzz. These counts move charge from anions to cations, so they compare only between sites with like neighbours, and to about 0.03 electron. A positive imbalance makes Vzz more positive, but uneven p orbitals, which aren't counted, often outweigh it.", "The gradient at Pd and Pt is what is left of large parts that cancel. In our repeats of gradients over 0.3 × 10²¹ V/m² that passed our other checks, our DFT code's and VASP's sizes differed by over a quarter at 3 of 36 sites of Pd.", "At Zr, Pd, Ga1 and Ga2, a coarser mesh of k-points may change the gradient by up to a quarter, or by 0.04 × 10²¹ V/m² where it is small.", "The remaining notes are on the crystal's structure and ground state.", "DFT often gives a metal weak moments that the real one lacks, so this one's may not be real.", "Against the structure on which the magnetic orders were first compared, the lowest one's relaxation strains the crystal by up to 2.5%."]}, "run_times": {"this_property": ["Our DFT code, r²SCAN single point with electric field gradients (12 atoms, 1,080 k-points, spin-polarised): 2.9 min on 16 vCPUs (Intel Xeon).", "Our DFT code, r²SCAN single point with electric field gradients on a coarser k-mesh as a check (12 atoms, 540 k-points, spin-polarised): 78 s on 16 vCPUs (Intel Xeon).", "Our DFT code, r²SCAN single point (12 atoms, 576 k-points, spin-polarised): 71 s on 16 vCPUs (AMD EPYC).", "Together these used 87 vCPU-minutes."]}}